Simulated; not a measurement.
{"formula": "C6H8Li2O10S2", "space_group": "P-1", "property": "relaxed structure and formation energy", "method": {"name": "r²SCAN+rVV10", "program": "dft", "known_error": "On molecular and organic crystals with hydrogen in our tests, none with a Hubbard U, it put 14 formation energies 0.1 eV per atom below their measured enthalpies, and made volumes 5% too small, on average. Its competing phases and elements may have used any of our builds. Put on one zero, their energies agreed within 0.13 meV per atom in nine of ten, but about one magnetic run in fifty ended in another state."}, "notes": ["The hull is built from a list of measured and predicted phases of these elements, in the same method. Most of those were relaxed by a learned potential and then loosely by DFT, which in a few left the potential's cell as it was.", "The formation energy leaves out zero-point energy, which matters with so much hydrogen.", "An organic compound can lie far above the hull and still keep, since its bonds change only over high barriers.", "The groups are judged by their atoms' distances, and leave out bonds to metals.", "A label such as Li1 counts that element's sites, in the structure's order.", "The formation energy is relative to bcc Li, H₂ molecules, graphite, O₂ molecules and orthorhombic S₈.", "Another structure of this formula may hold other molecules, as an isomer does, and then isn't a form of the same compound.", "The gap in r²SCAN+rVV10 is typically 20 to 30% too narrow, by our tests."], "structure": {"cell": {"a": 7.586, "b": 8.741, "c": 9.22, "alpha": 83.01, "beta": 66.56, "gamma": 75.17}, "sites": [["Li", "2i", 0.211, 0.1374, 0.0598], ["Li", "2i", 0.2763, 0.4626, 0.0091], ["H", "2i", 0.028, 0.8132, 0.074], ["H", "2i", 0.1445, 0.9962, 0.8056], ["H", "2i", 0.1363, 0.2616, 0.7998], ["H", "2i", 0.2245, 0.104, 0.554], ["H", "2i", 0.2316, 0.5811, 0.3927], ["H", "2i", 0.3255, 0.3456, 0.4542], ["H", "2i", 0.341, 0.1666, 0.2881], ["H", "2i", 0.5037, 0.3496, 0.2922], ["C", "2i", 0.1837, 0.8695, 0.6319], ["C", "2i", 0.1865, 0.7204, 0.5865], ["C", "2i", 0.23, 0.9887, 0.5184], ["C", "2i", 0.2322, 0.6939, 0.4292], ["C", "2i", 0.2772, 0.9618, 0.3601], ["C", "2i", 0.279, 0.8126, 0.316], ["O", "2i", 0.0569, 0.3756, 0.1498], ["O", "2i", 0.1319, 0.891, 0.7856], ["O", "2i", 0.1146, 0.1738, 0.8764], ["O", "2i", 0.1613, 0.4269, 0.6526], ["O", "2i", 0.2514, 0.9027, 0.0447], ["O", "2i", 0.2915, 0.5489, 0.8003], ["O", "2i", 0.3032, 0.6222, 0.1144], ["O", "2i", 0.3167, 0.0748, 0.2481], ["O", "2i", 0.3897, 0.3037, 0.3482], ["O", "2i", 0.4305, 0.2454, 0.9559], ["S", "2i", 0.1421, 0.5697, 0.7312], ["S", "2i", 0.355, 0.7714, 0.1161]], "relaxed_in": "r²SCAN+rVV10", "before_relaxation": {"source": "a measured one from the Crystallography Open Database", "space_group": "P-1", "cell": {"a": 7.786, "b": 8.878, "c": 9.196, "alpha": 83, "beta": 66.68, "gamma": 75.45}, "sites": [["Li", "2i", 0.2191, 0.1334, 0.0561], ["Li", "2i", 0.2771, 0.4649, 0.0089], ["H", "2i", 0.0075, 0.806, 0.081], ["H", "2i", 0.127, 0.981, 0.804], ["H", "2i", 0.147, 0.248, 0.808], ["H", "2i", 0.2187, 0.084, 0.5496], ["H", "2i", 0.2286, 0.6001, 0.3982], ["H", "2i", 0.338, 0.338, 0.437], ["H", "2i", 0.351, 0.141, 0.28], ["H", "2i", 0.495, 0.338, 0.296], ["C", "2i", 0.1727, 0.8702, 0.6327], ["C", "2i", 0.1787, 0.723, 0.5869], ["C", "2i", 0.2221, 0.9869, 0.5191], ["C", "2i", 0.2289, 0.6963, 0.4284], ["C", "2i", 0.2767, 0.9583, 0.3597], ["C", "2i", 0.2796, 0.8119, 0.3147], ["O", "2i", 0.0632, 0.3747, 0.1553], ["O", "2i", 0.1131, 0.8937, 0.7887], ["O", "2i", 0.1144, 0.1766, 0.8757], ["O", "2i", 0.1554, 0.434, 0.6501], ["O", "2i", 0.2652, 0.901, 0.0393], ["O", "2i", 0.2721, 0.555, 0.8047], ["O", "2i", 0.3049, 0.6268, 0.11], ["O", "2i", 0.321, 0.0703, 0.2465], ["O", "2i", 0.402, 0.2952, 0.3484], ["O", "2i", 0.4328, 0.2495, 0.9532], ["S", "2i", 0.1319, 0.573, 0.7313], ["S", "2i", 0.359, 0.7713, 0.1129]]}}, "values": {"formation_energy_eV_per_atom": -1.001, "energy_above_hull_meV_per_atom": 125, "cohesive_energy_eV_per_atom": 4.67, "band_gap_eV": 4.22, "gap_is_direct": true, "least_direct_gap_eV": 4.22, "density_g_per_cm3": 1.95, "volume_Å3_per_atom": 9.68, "magnetic_order": "none", "covalent_groups_of_non_metals_per_formula_unit": {"H2O": 2, "C6H4O8S2": 1}, "dimensions_of_bonding": 3, "is_polar": false, "nearest_neighbours_Å": {"H–O": 0.97, "H–C": 1.08, "C–O": 1.34, "C–C": 1.38, "O–S": 1.46, "Li–O": 1.89}, "neighbours": {"Li1": "6 O (5 at 1.97 to 2.19 and 1 at 2.48 Å) [LiO₆ octahedron, uneven bonds, angles 77 to 122°]", "Li2": "4 O at 1.89 to 1.96 Å [LiO₄, with angles of 88 to 132°]", "H1, H3, H6 and H8": "1 O at 0.97 to 0.98 Å, facing 1 O at 1.84 to 1.95 Å (O–H···O 146 to 176°)", "H2 and H7": "1 O at 0.99 to 1.01 Å, facing 1 O at 1.56 to 1.68 Å (O–H···O 166 to 177°)", "H4 and H5": "1 C at 1.08 Å", "C1 and C5": "1 O at 1.34 Å and 2 C at 1.39 to 1.41 Å", "C2 and C6": "2 C at 1.38 to 1.41 Å (120° apart) and 1 S at 1.75 Å", "C3 and C4": "1 H at 1.08 Å and 2 C at 1.38 to 1.39 Å (C–C–C 120°)", "O1": "1 S at 1.47 Å and 2 Li at 1.93 and 2.19 Å", "O2": "1 H at 0.99 Å, 1 C at 1.34 Å and 1 Li at 2.48 Å", "O3": "2 H at 0.97 and 0.98 Å (106° apart) and 1 Li at 2.06 Å", "O4": "1 S at 1.47 Å", "O5, O6 and O7": "1 S at 1.46 to 1.47 Å and 1 Li at 1.89 to 2.01 Å", "O8": "1 H at 1.01 Å, 1 C at 1.34 Å and 1 Li at 2.15 Å", "O9": "2 H at 0.97 Å (108° apart)", "O10": "1 S at 1.47 Å and 2 Li at 1.96 and 1.97 Å", "S1 and S2": "3 O at 1.46 to 1.47 Å and 1 C at 1.75 Å"}, "shortest_distances_of_other_pairs_Å": {"Li–Li": 2.96}, "lowest_mixture_of_other_formulas": [{"formula": "Li2SO4·H2O", "space_group": "P2_1", "share_of_atoms": 0.357, "formation_energy_eV_per_atom": -1.777, "structure_is_from": "the Materials Project"}, {"formula": "H2O", "space_group": "R-3", "share_of_atoms": 0.321, "formation_energy_eV_per_atom": -1.067, "structure_is_from": "the Materials Project"}, {"formula": "C", "share_of_atoms": 0.179}, {"formula": "CO2", "space_group": "Pa-3", "share_of_atoms": 0.107, "formation_energy_eV_per_atom": -1.384, "structure_is_from": "the Materials Project"}, {"formula": "S", "share_of_atoms": 0.036}], "energy_above_that_mixture_meV_per_atom": 125}, "measured": ["Measured at 295 K: a = 7.786 Å, b = 8.878 Å, c = 9.196 Å, α = 83.00°, β = 66.68° and γ = 75.45° (Wan et al., CrystEngComm, 2012; COD 7208245). The relaxed volume is 4.0% smaller. In the measured cell, the relaxed fractional coordinates put every atom but H within 0.14 Å of its measured place, and every H within 0.24 Å. A measured place of H is often rough, above all where it was found with X-rays, which hardly see H and put it too near the atom that it is bonded to.", "Measured: volume 10.09 Å³/atom (295 K, diffraction)."], "notes_on_the_results": {"notes": ["DFT reaches this structure both by itself and after a learned potential has taken the relaxation's first steps. No distortion of lower symmetry was looked for, except any that an order of spins or orbitals brings, so the crystal may be unstable against one.", "Through its 6 O, Li1 shares an edge with 1 Li, and corners with 3 S. Through its 4 O, Li2 shares an edge with 1 Li, and corners with 4 S. Through its 3 O, S1 shares corners with 3 Li. Through its 3 O, S2 shares corners with 4 Li. That count leaves out C.", "Another structure of this formula, a measured one (COD 7208242) in space group P-1 too, lies 1 meV per atom above the crystal, which counts as a tie, and has nearly the same volume.", "The relaxed crystal is itself among the listed phases, and the Materials Project or the COD lists a sample in its space group.", "No moments survive from a start with parallel spins.", "The band gap is direct, at the zone-boundary point k = (0.5, 0, 0). The valence bands are as high at the zone-boundary point k = (0, 0.5, 0), to within 0.01 eV. Here k is in the reciprocal axes of the conventional cell."]}, "run_times": {"relaxation_and_ground_state": ["The learned potential PET-MAD, first guess at the structure, which DFT may not use (56 atoms): 32 s on 4 vCPUs (Intel Xeon).", "r²SCAN+rVV10 single point, 2 runs (56 atoms, 3×3×3 k-mesh, spin-polarised): 17 to 19 s each on 16 vCPUs (AMD EPYC).", "r²SCAN+rVV10 relaxation, 4 runs (56 atoms): from 10 s (12 k-points, 3 steps) to 58 s (3×3×3 k-mesh, 17 steps) on 16 vCPUs (AMD EPYC), summing to 2.1 min.", "r²SCAN+rVV10 single point with band energies, 2 runs (56 atoms, 3×3×3 k-mesh): 20 s (bands at 47 k-points) and 36 s (bands at 107 k-points) on 16 vCPUs (AMD EPYC).", "Together these used 60 vCPU-minutes."]}}